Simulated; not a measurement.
{"formula": "Nb3VS8", "space_group": "R-3m", "property": "relaxed structure and formation energy", "method": {"name": "r²SCAN+rVV10", "program": "dft", "known_error": "On layered crystals in our tests, it missed measured formation enthalpies by 0.08 eV per atom and volumes by 1.9% on average. Its competing phases and elements may have used any of our builds. Put on one zero, their energies agreed within 0.13 meV per atom in nine of ten, but about one magnetic run in fifty ended in another state."}, "notes": ["A learned potential took the relaxation's first steps, and DFT finished it. No distortion of lower symmetry was looked for, except any that an order of spins or orbitals brings, so the crystal may be unstable against one.", "The hull is built from a list of measured and predicted phases of these elements, in the same method. Most of those were relaxed by a learned potential and then loosely by DFT, which in a few left the potential's cell as it was.", "In our tests the cohesive energies of 22 transition metals missed by 0.4 eV per atom on average, and a compound carries its elements' errors in proportion.", "The states at the Fermi level are averaged over about 0.1 eV.", "A label such as S1 counts that element's sites, in the structure's order.", "The formation energy is relative to bcc Nb, bcc V and orthorhombic S₈.", "Our list of phases has no other structure of this formula, so none was compared.", "Without a U, r²SCAN+rVV10 can turn an insulating sulfide or selenide with moments into a metal, as r²SCAN did GaV₄S₈ in our tests, though most such metals had no gap in HSE06 either.", "r²SCAN+rVV10 can give a metal moments that are too large, or that the real one lacks, and can choose the wrong order."], "caution": "Some of these results are doubtful; see the notes after them.", "values": {"formation_energy_eV_per_atom": -1.152, "energy_above_hull_meV_per_atom": 64, "cohesive_energy_eV_per_atom": 5.31, "band_gap_eV": 0.0, "states_at_fermi_level_per_eV_per_atom": 0.4, "unenhanced_sommerfeld_coefficient_mJ_per_K2_per_mol_of_atoms": 0.95, "density_g_per_cm3": 4.1, "volume_Å3_per_atom": 19.78, "magnetic_order": "antiferromagnetic", "kind_of_order_is_decided_in_this_method": true, "net_moment_μB_per_formula_unit": 0.0, "dimensions_of_bonding": 2, "is_polar": false, "nearest_neighbours_Å": {"V–S": 2.42, "Nb–S": 2.46}, "neighbours": {"Nb": "6 S (4 at 2.46 and 2 at 2.47 Å) [NbS₆ octahedron, angles 86 to 94°]", "V": "6 S at 2.42 Å [VS₆ octahedron, angles 87 to 93°]", "S1": "3 Nb at 2.47 Å", "S2": "1 V at 2.42 Å and 2 Nb at 2.46 Å"}, "shortest_distances_of_other_pairs_Å": {"Nb–Nb": 3.37, "Nb–V": 3.37}, "lowest_mixture_of_other_formulas": [{"formula": "Nb4VS8", "space_group": "P6_3/mmc", "share_of_atoms": 0.51, "formation_energy_eV_per_atom": -1.393, "structure_is_from": "the Materials Project"}, {"formula": "Nb5V3S20", "space_group": "Cm", "share_of_atoms": 0.412, "formation_energy_eV_per_atom": -1.043, "structure_is_from": "the Materials Project"}, {"formula": "NbS3", "space_group": "P2_1/m", "share_of_atoms": 0.078, "formation_energy_eV_per_atom": -0.973, "structure_is_from": "the Materials Project"}], "energy_above_that_mixture_meV_per_atom": 64}, "structure": {"cell": {"a": 6.748, "c": 18.057}, "sites": [["Nb", "9d", 0.5, 0, 0.5], ["V", "3b", 0, 0, 0.5], ["S", "6c", 0, 0, 0.2511], ["S", "18h", 0.164, 0.836, 0.582]], "relaxed_in": "r²SCAN+rVV10", "before_relaxation": {"source": "a calculated one from the Alexandria database", "space_group": "R-3m", "cell": {"a": 6.727, "c": 19.911}, "sites": [["Nb", "9d", 0.5, 0, 0.5], ["V", "3b", 0, 0, 0.5], ["S", "6c", 0, 0, 0.245], ["S", "18h", 0.1618, 0.8382, 0.5755]]}}, "notes_on_the_results": {"notes": ["Through its 6 S, Nb shares edges with 4 Nb and 2 V. Through its 6 S, V shares edges with 6 Nb.", "The strongest bonds, judged by their lengths, form layers, and the shortest contact between those is S–S at 3.57 Å.", "A non-collinear magnetic order, of which none was calculated, is likely to be lower."]}, "run_times": {"relaxation_and_ground_state": ["The learned potential PET-OMat, first guess at the structure, which DFT may not use (12 atoms): 13 s on 4 vCPUs (AMD EPYC).", "r²SCAN+rVV10 single point, 3 runs (12 atoms): from 11 s (6×6×6 k-mesh, light settings) to 18 s (50 k-points, spin-polarised) on 4 vCPUs (AMD EPYC), summing to 40 s.", "r²SCAN+rVV10 single point, 11 runs (spin-polarised, light settings): from 8 s (12 atoms, 6×6×6 k-mesh) to 24 s (24 atoms, 108 k-points) on 16 vCPUs (AMD EPYC), summing to 2.6 min.", "r²SCAN+rVV10 relaxation, 6 runs (spin-polarised): from 10 s (12 atoms, 196 k-points, 2 steps) to 69 s (24 atoms, 200 k-points, 4 steps) on 16 vCPUs (AMD EPYC), summing to 2.9 min.", "r²SCAN+rVV10 single point with band energies (24 atoms, 200 k-points, bands at 162 k-points, spin-polarised): 83 s on 16 vCPUs (AMD EPYC).", "Together these used 1.9 vCPU-hours."]}}